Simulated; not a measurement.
{"formula": "In3GaF6", "space_group": "Fmmm", "property": "band gap", "method": {"name": "HSE06, without phonons or spin–orbit coupling, but for the values that name the coupling", "program": "dft", "known_error": "In our tests on 31 oxides and halides of Zn, Cd, Ga, In, Ge, Sn or Sb, HSE06's gap was nearly always narrower than the measured one, by 0.55 eV on average."}, "notes": ["HSE06's band edges were sought on its k-mesh, at points where the ground state's bands lie at or near their edges, and where its own levels pointed to a narrower gap. So a place that symmetry doesn't fix is usually taken from those bands, and is only rough.", "Coordinates of k are in the reciprocal axes of the conventional cell."], "structure": {"cell": {"a": 7.45, "b": 8.954, "c": 10.651}, "sites": [["In", "4a", 0, 0, 0], ["In", "8f", 0.25, 0.25, 0.25], ["Ga", "4b", 0, 0, 0.5], ["F", "8h", 0, 0.2887, 0], ["F", "16n", 0.1813, 0, 0.3739]], "relaxed_in": "r²SCAN", "starting_structure": "a calculated one from the Alexandria database"}, "values": {"band_gap_eV": 1.83, "gap_type": "indirect, but nearly direct", "valence_top_at": "zone-boundary point k = (0, 0, 1)", "conduction_bottom_at": "near k = (0, 0.27, 1)", "least_direct_gap_eV": 1.85, "least_direct_gap_at": "zone-boundary point k = (0, 0, 1)", "band_gap_with_spin_orbit_eV": 1.81}, "ground_state": {"method": "r²SCAN", "program": "dft", "energy_above_hull_meV_per_atom": 96, "band_gap_eV": 1.36, "magnetic_order": "none"}, "notes_on_the_results": {"notes": ["At their nearest, the two edges' k-points lie 0.19 Å⁻¹ apart.", "The gap with spin–orbit coupling is HSE06's, less the 0.02 eV that the coupling takes from the gap in r²SCAN on this structure."]}, "run_times": {"this_property": ["HSE06 single point with band energies (10 atoms, 105 k-points, bands at 7 k-points): 29 s on 16 vCPUs (AMD EPYC).", "r²SCAN+SOC single point with band energies (10 atoms, 4×4×4 k-mesh, with a search for the band edges over many further k-points): 14 s on 16 vCPUs (AMD EPYC).", "Together these used 11 vCPU-minutes.", "Of these, the runs added for a study of the band edges with spin–orbit coupling (methods run: r²SCAN+SOC) used 3.7 vCPU-minutes.", "A calculation may also rest on runs that weren't added for it."]}}